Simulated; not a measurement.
{"formula": "SiC", "space_group": "P6_3mc", "property": "point defect", "of": {"defect": "Cr on Si's site", "site": ["Si", "2b", "1/3", "2/3", 0.2501]}, "method": {"name": "r²SCAN supercell at one k-point, searched from several starting structures in PBEsol, corrected for its size, and set against HSE06's band edges, with the energies of the states that are stable or nearly so from a larger supercell of 184 atoms", "program": "VASP 6.6.1, with our DFT code for the band edges and the permittivity, and pydefect 0.10.1 for the correction", "known_error": "Twenty-nine levels of Ti to Cu, nearly all in tetrahedral semiconductors, were 0.2 eV from measured ones on average, but both in gaps of over 3.5 eV were 0.8 too high; formation energies were 0.5 eV off for Schottky and Frenkel pairs, nearly all in halides, and a like calculation of neutral oxygen vacancies was 0.8 eV off; those tests had no larger supercell. This method failed a later check on 3d metals on a host atom's site, though it would have passed without the cases in Ge. It missed 8 of 35 measured levels, and we allowed at most a fifth. With each missed one put at a band edge, it was off by 19% of the gap on average, and a guess of mid-gap by 23%. That leaves out 10 more, which it hadn't been run for. Of the 19 in hosts other than Ge it missed 1, and was off by 10%, against that guess's 24%."}, "notes": ["The remaining notes are on the crystal's structure and ground state.", "A crystal with this formula and space group has been made, but this one began from another, predicted structure, and needn't have the same arrangement of atoms.", "The gap in r²SCAN is typically 20 to 30% too narrow, by our tests."], "caution": "Some of these results are doubtful; see the notes after them.", "values": {"host_band_gap_eV": 3.14, "stable_charges": [2, 1, 0, -1], "transition_levels": [{"charges": "+2/+1", "above_valence_band_eV": 0.1, "below_conduction_band_eV": 3.05}, {"charges": "+1/0", "above_valence_band_eV": 0.51, "below_conduction_band_eV": 2.64}, {"charges": "0/-1", "above_valence_band_eV": 2.68, "below_conduction_band_eV": 0.46}], "formation_energy_with_fermi_level_at_valence_band_top_eV": {"+2": 1.24, "+1": 1.33, "0": 1.84, "-1": 4.52, "-2": 7.78, "-3": 11.69}, "formation_energy_with_fermi_level_in_mid_gap_eV": 1.84, "growth_for_these_energies": {"favours_the_defect": "most", "chemical_potentials_from_elements_at_0_K_eV": {"Cr": -0.01, "Si": -0.6}, "in_equilibrium_with": ["elemental C", "solid Cr₃Si from the Materials Project"]}, "unpaired_electrons": {"+2": 0, "+1": 1, "0": 2, "-1": 3}, "capture_of_a_carrier": {"charge_before": 1, "captures": "electron", "zero_phonon_line_eV": 2.64, "relaxation_energy_eV": 0.34, "mean_phonon_energy_meV": 95, "huang_rhys_factor": 3.5, "classical_barrier_to_nonradiative_capture_eV": 3.92, "emission_peak_if_radiative_eV": 2.3, "emission_width_at_300_K_eV": 0.43}}, "measured": ["Measured on SiC (4H, P63mc): defect level below the conduction band 0.74 eV (for Cr, donor, deeper level).", "Measured on SiC (4H, P63mc): defect level below the conduction band 0.15 eV (for Cr, donor).", "Measured on SiC (4H, P63mc): defect level below the conduction band 0.74 eV (for Cr, acceptor, deep Cr3 level, DLTS).", "Measured on SiC (4H, P63mc): defect level below the conduction band 0.18 eV (for Cr, acceptor).", "Measured on SiC (4H, P63mc): defect level below the conduction band 0.74 eV (for Cr, donor).", "Measured on SiC (4H, P63mc): defect level below the conduction band 0.15 eV (for Cr, acceptor).", "Measured on SiC (4H, P63mc): defect level below the conduction band 0.74 eV (for Cr, acceptor).", "Measured on SiC (4H, P63mc): defect level below the conduction band 0.18 eV (for Cr, donor)."], "structure": {"cell": {"a": 3.078, "c": 10.076}, "sites": [["Si", "2a", 0, 0, 0], ["Si", "2b", "1/3", "2/3", 0.2501], ["C", "2a", 0, 0, 0.1874], ["C", "2b", "1/3", "2/3", 0.4381]], "relaxed_in": "r²SCAN", "starting_structure": "a calculated one from the Alexandria database"}, "ground_state": {"method": "r²SCAN", "program": "our DFT code", "energy_above_hull_meV_per_atom": 0, "magnetic_order": "none"}, "notes_on_the_results": {"notes": ["Charges from +2 to −4 were calculated, in a supercell of 96 atoms whose images lie 10.1 Å apart. There, at one mean-value k-point, away from Γ, VASP relaxed 72 defect structures with PBEsol, and then, with r²SCAN, the best at each charge that the defect held. A relaxation stops, often at its first step in the second functional, once it is predicted to gain under 4 meV more in the first or 8 meV in the second, and that gain is counted. One that runs out of steps may have up to 50 meV left. The size correction (after Kumagai and Oba) uses a static permittivity of 9.8 to 10.4 by axis. Each of two sites of Si had its own search through the charges. The numbers here are for the site Si2, on which the defect costs least in r²SCAN, to within 0.05 eV, at a charge of 0.", "Aligned by the mean electrostatic potential, HSE06's valence-band top lies 0.49 eV below r²SCAN's, and its conduction-band bottom 0.04 eV above r²SCAN's, whose gap is 2.61 eV with the supercell's settings. Unless it is said below, a deep level stays put while those edges move, so its depth changes by that edge's shift.", "With r²SCAN, VASP also relaxed the states that are stable or nearly so in a larger supercell, of 184 atoms whose images lie 13.0 Å apart, and corrected them likewise. That changed their energies by −0.04 eV at +2, −0.03 eV at +1, −0.03 eV at 0, −0.04 eV at −1 and −0.03 eV at −2. The results include those changes, while the structures, the relaxation that follows a capture and any other state's energy are the first cell's. Counting from the valence-band top, the first cell alone gave (+2/+1) at 0.09 eV; (+1/0) at 0.51 eV; (0/−1) at 2.69 eV.", "At a charge of +2, it has 4 C at 1.86 Å, where Si had 4 C at 1.89 Å. At a charge of +1, with one unpaired electron and 80% of the atoms' spin on one Cr, it has 4 C at 1.89 Å, where Si had 4 C at 1.89 Å. At a charge of 0, with two unpaired electrons and 87% of the atoms' spin on one Cr, it has 4 C at 1.94 Å, where Si had 4 C at 1.89 Å. At a charge of −1, with three unpaired electrons and 88% of the atoms' spin on one Cr, it has 4 C at 1.99 to 2.01 Å, where Si had 4 C at 1.89 Å.", "At a charge of +1 the defect can capture an electron from the conduction-band bottom, which frees 2.64 eV. The atoms then move, by 0.5 amu^½ Å in mass-weighted distance, and give 0.34 eV to phonons, so the emission peaks at 2.30 eV. Of that relaxation, 0.10 eV is the correction for the cell's size, mostly for the ions' polarisation beyond it. The motion and its forces are only those within the cell. By the forces that set off that motion, the phonons' mean energy is 95 meV, and so the Huang–Rhys factor is 3.5. That makes the band 0.42 eV wide at half its height in the cold, and 0.43 eV at 300 K. The two states' parabolas cross 3.9 eV up, which is the classical barrier to capture without light. Any error in HSE06's gap passes into these energies. Stiff modes rule the phonons' mean energy, so the Huang–Rhys factor is a lower bound. This isn't the light of a transition within Cr's own d or f shells, which wasn't calculated. In our tests in GaN, this method's emission peaks were 0.15 to 0.9 eV too low.", "Where Cr has a partly filled d or f shell, its levels are less sure, since r²SCAN misplaces such a shell. That near the valence-band top, and at so high a charge, (+2/+1) may not lie in the gap at all, given the error of the correction for the cell's size.", "The levels on the other site are only for information, and are from r²SCAN's energies in the first supercell, counted from HSE06's valence-band top. On Si1 it costs 0.03 eV less in mid-gap, and has (+2/+1) at 0.03 eV; (+1/0) at 0.48 eV; (0/−1) at 2.66 eV.", "With the Fermi level at the valence-band top, the formation energy is 18.01 eV at a charge of −4. By these runs that charge is never stable, and in a larger cell the defect may not keep it.", "The size correction reaches 1.7 eV in the first supercell, so the energy at a charge of −3 is less sure. The level (+2/+1) lies inside r²SCAN's own valence band, and would leave the gap if it moved with that edge to HSE06's. Only the nearest neighbours are listed, so longer bonds may be left out. An element's sites are numbered in the order in which the structure lists them. HSE06 often makes so wide a gap too narrow, by a few tenths of an eV or, in the widest, by over 2 eV, so levels may lie further from one edge or both than is given, and one just inside the true gap may be missed. The edges' error also passes into the formation energies of charged states, and of those with a shallow or localised carrier.", "The remaining notes are on the crystal's structure and ground state.", "Another structure of this formula is level with the crystal within the error of its estimate. The estimate rests on a stored DFT result in VASP's r²SCAN, shifted by a fit to the scale of our DFT code's r²SCAN. Only the shift depends on a structure that a learned potential relaxed."]}, "run_times": {"this_property": ["Our DFT code, r²SCAN single point (8 atoms, 192 k-points): 10 s on 4 vCPUs (Intel Xeon).", "Our DFT code, HSE06 single point with band energies (8 atoms, 192 k-points, bands at 2 k-points): 10 s on 16 vCPUs (Intel Xeon).", "Our DFT code, r²SCAN single point with band energies (8 atoms, 300 k-points, bands at 4 k-points): 7 s on 4 vCPUs (Intel Xeon).", "Our DFT code, r²SCAN DFPT Γ-point phonons, permittivity and Born charges with their ground state (8 atoms, 192 k-points, 192-point k-mesh for the density and further k-points of its own for the field's response): 13 s on 16 vCPUs (Intel Xeon).", "pydefect, finite-size charge corrections, 75 runs: 2 to 3 s each on 4 vCPUs, summing to 2.8 min.", "Its runs, timed or not, include those on the perfect crystal, and any on an element, but not those behind its hull of competing phases."]}}